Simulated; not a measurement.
{"step": "N• + H₂ → N–H + H", "site": "a dangling bond on N, backed by two Si", "place": "5.2 Å into the amorphous Si₃N₄ from interface 1, the metal face, (0001), of Al₀.₂₅Ga₀.₇₅N under Si₃N₄", "stack": "Si₃N₄ on the polar faces of Al₀.₂₅Ga₀.₇₅N", "series": ["the step X• + H₂ → X–H + H (X is the site's own atom), at the dangling bonds in a stack of Si₃N₄ on the polar faces of Al₀.₂₅Ga₀.₇₅N", "X• + H₂ → X–H + H (X is the site's own atom), at the dangling bond that H178 leaves in a stack of Si₃N₄ on the polar faces of Al₀.₂₅Ga₀.₇₅N, and in stacks of the same bonding, by the channel's share of Al"], "model": "The clean cell has 292 atoms and is 11.5 × 11.5 Å in the plane. It repeats 12 Å of Al₀.₂₅Ga₀.₇₅N and 11 Å of amorphous Si₃N₄, with no vacuum. In the plane the Al₀.₂₅Ga₀.₇₅N has r²SCAN's lattice constant of GaN (a = 3.184 Å). About a quarter of each plane's cations are Al, at random, but its band edges are an ordered alloy's. The film is one small network of about 3.0 g/cm³, which stands in for the glass. 10% of its atoms are H, which its band edges and permittivity leave out. Interface 1 has ten Ga–N and three Al–N bonds to the film. Interface 2 has seven N–Si bonds to the film, with three threefold N atoms left unbonded to it. Both faces' bonding was chosen by counting electrons, to fill every bond and to offset the crystal's polarisation. In r²SCAN the highest filled level, which lies mostly on N in the film, is 0.5 eV over the channel's valence edge. The cell has one twofold N atom, five fourfold N atoms and one fivefold Si atom. The cell has the bonds of a model of Si₃N₄ on the polar faces of GaN. That is one of 48 networks that were annealed by switching bonds under a model of springs, with 21 H atoms on chosen sorts of site. The learned potential PET-MAD relaxed the lowest, and r²SCAN chose among eight for a low energy, a clean gap, a small field in the channel and a usual density. The cell was aged until 47 anneals and pushes with PET-MAD proposed nothing that r²SCAN put 0.01 eV lower. r²SCAN then relaxed its atoms and its period. A real interface has many local structures, and this is only one.", "method": "Plane-wave PAW DFT in our DFT code, with waves that fade out about a cutoff of 510 eV and end at 561, the one k-point (¼, ¼, ¼) and 0.01 eV of Gaussian smearing. A model of springs sketched routes for this step, with its possible partners and the sides from which they meet. PET-MAD and another learned potential followed those, and proposed 3 routes. The meta-GGA r²SCAN took a single point at each one's top, and relaxed the ends of each, with all atoms free in a fixed lattice. It ran a climbing-image nudged elastic band of five inner images on 3 of them, and the one with about the lowest top is given, with a preference for the named bonds and for low ends. The screened hybrid HSE06 then relaxed that route's ends and band again. The values in the double range-separated hybrid HISS and the long-range corrected hybrid LC-ωPBE are single points on HSE06's structures. The values in r²SCAN+rVV10 and the GGA RPBE are single points on r²SCAN's structures. The periodic images of each stage's fitted dipole are removed by this study's own model of layered dielectrics. Every functional's start, top and end were solved with a search for lower electronic states. This is one step at one site of one model, and another mechanism can be lower. The energies have no vibrations, tunnelling or temperature.", "known_errors": "Against 10 measured activation energies of H₂'s reaction with dangling bonds and of the H's loss, with zero-point terms, HSE06 was 0.35 eV off on average (16% of their size). That missed our marks, but beat predicting no change between like cases. The others' mean misses were: HISS 0.36 eV (17%), r²SCAN 0.39 eV (18%). At the Si and Ge of a channel, its barriers counted from H₂ in the gas were on average 0.33 eV too low (21%), and its energies to free an H atom 0.48 eV too high (18%). Some of the measured barriers count from H₂ dissolved in the oxide, which could move that first error by 0.1 eV (6%) either way. Those are all in Si, SiGe, SiC or SiO₂, and no other material's, passivant's or step's energy was checked. In 162 cases drawn at random, a wider search from another seed found a top over 0.1 eV lower in r²SCAN for 11, by up to 1.05 eV (65% of its barrier). In 124 cases, VASP's r²SCAN barrier on the same structures differed by 0.01 eV on average (0.9%). A site alone was relaxed once from the clean stack's structure, with no search for lower forms. ", "conventions": "The reaction energy is the end's less the start's. Each is this route's own local minimum, with the reactants or the products side by side, and their lowest form can lie well under it. Atoms keep their numbers in the clean stack, but for added ones and the site's own H, which follow those, and z runs across the layers. Each near atom is given in one periodic image, so a bond may cross the cell's edge. An IAO charge is an atom's charge in our DFT code's intrinsic atomic orbitals.", "bonds_in_HSE06": {"broken": ["H293–H294"], "formed": ["N177–H293"]}, "barrier_eV": {"HSE06": 0.67, "HISS": 0.79, "LC-ωPBE": 0.72, "r²SCAN": 0.64, "r²SCAN+rVV10": 0.63, "RPBE": 0.55}, "reverse_barrier_eV": {"HSE06": 0.84, "HISS": 0.96, "LC-ωPBE": 1.02, "r²SCAN": 0.71, "r²SCAN+rVV10": 0.73, "RPBE": 0.55}, "reaction_energy_eV": {"HSE06": -0.17, "HISS": -0.18, "LC-ωPBE": -0.3, "r²SCAN": -0.07, "r²SCAN+rVV10": -0.1, "RPBE": 0.0}, "eV over the neutral dangling bond alone and H₂ in the gas": {"start": {"HSE06": 0.44, "HISS": 0.38, "LC-ωPBE": 0.43, "r²SCAN": 0.39, "r²SCAN+rVV10": 0.27, "RPBE": 0.74}, "top": {"HSE06": 1.11, "HISS": 1.16, "LC-ωPBE": 1.15, "r²SCAN": 1.03, "r²SCAN+rVV10": 0.9, "RPBE": 1.29}, "end": {"HSE06": 0.27, "HISS": 0.2, "LC-ωPBE": 0.13, "r²SCAN": 0.32, "r²SCAN+rVV10": 0.17, "RPBE": 0.74}}, "eV over the neutral passivated site alone and a free H atom": {"start": {"HSE06": 0.36, "HISS": 0.35, "LC-ωPBE": 0.49, "r²SCAN": 0.07, "r²SCAN+rVV10": 0.01, "RPBE": 0.35}, "top": {"HSE06": 1.03, "HISS": 1.13, "LC-ωPBE": 1.21, "r²SCAN": 0.71, "r²SCAN+rVV10": 0.63, "RPBE": 0.9}, "end": {"HSE06": 0.19, "HISS": 0.17, "LC-ωPBE": 0.19, "r²SCAN": 0.0, "r²SCAN+rVV10": -0.09, "RPBE": 0.35}}, "reaction_energy_between_the_separated_parts_eV": {"HSE06": 0.08, "HISS": 0.03, "LC-ωPBE": -0.06, "r²SCAN": 0.32, "r²SCAN+rVV10": 0.27, "RPBE": 0.39}, "agreement_of_the_functionals": {"spread_of_the_barrier": "0.24 eV, or 36% of HSE06's barrier", "all_give_the_reaction_energy_one_sign": true}, "paths": {"HSE06": {"distance_along_it_angstrom": [0.0, 0.88, 1.81, 2.7, 3.47, 4.15, 5.16], "uncorrected_energy_eV": [0.0, 0.03, 0.05, 0.67, -0.04, -0.11, -0.17], "lengths_angstrom": {"N177–H293": [2.53, 2.21, 2.15, 1.45, 1.02, 1.02, 1.02], "H293–H294": [0.74, 0.74, 0.74, 0.83, 1.71, 2.0, 2.28]}}, "r²SCAN": {"distance_along_it_angstrom": [0.0, 0.82, 1.81, 2.65, 3.69, 4.12, 5.3], "uncorrected_energy_eV": [0.0, 0.02, 0.04, 0.64, -0.01, -0.01, -0.07], "lengths_angstrom": {"N177–H293": [2.51, 2.21, 2.13, 1.44, 1.02, 1.02, 1.02], "H293–H294": [0.74, 0.74, 0.74, 0.84, 1.91, 1.98, 2.27]}}}, "hydrogen's_vibrations_in_r²SCAN": {"moving_atoms_with_all_others_held": ["H293", "H294"], "harmonic_modes_per_cm": {"start": [234, 295, 376, 521, 663, 4426], "top": ["1021i", 288, 431, 711, 1033, 2400], "end": [223, 282, 499, 749, 1248, 3213], "H₂ in the gas": [4437]}, "zero_point_energy_to_add_eV": {"barrier": {"H": -0.102, "D": -0.072}, "top_over_H₂_in_the_gas": {"H": 0.03, "D": 0.02}, "reverse_barrier": {"H": -0.084, "D": -0.059}, "reaction_energy": {"H": -0.019, "D": -0.013}}}, "rates": {"about": "Estimates as (kT/h) exp(−barrier/kT), with any zero-point term above, and with no entropy or tunnelling. They are for atoms that already lie as at that end, so the supply of a reactant isn't in them. A barrier under 0.15 eV has none, nor has a path with no top between its ends, or an end that is held or that lies over a dip. The isotope ratio is from the harmonic partition functions of the modes above. An error of 0.1 eV is a factor of 18 at 125 °C, and of 6 at 400 °C.", "forward at 125 °C": {"log10_per_second": {"HSE06": 5.7, "HISS": 4.2, "LC-ωPBE": 5.1, "r²SCAN": 6.1, "r²SCAN+rVV10": 6.2, "RPBE": 7.2}, "spread_in_decades": 3.0, "rate_over_that_with_D_for_every_moving_H": 3.4}, "forward at 400 °C": {"log10_per_second": {"HSE06": 8.9, "HISS": 8.0, "LC-ωPBE": 8.5, "r²SCAN": 9.1, "r²SCAN+rVV10": 9.2, "RPBE": 9.8}, "spread_in_decades": 1.8, "rate_over_that_with_D_for_every_moving_H": 2.4}, "reverse at 125 °C": {"log10_per_second": {"HSE06": 3.3, "HISS": 1.8, "LC-ωPBE": 1.1, "r²SCAN": 5.0, "r²SCAN+rVV10": 4.7, "RPBE": 7.0}, "spread_in_decades": 5.9, "rate_over_that_with_D_for_every_moving_H": 2.5}, "reverse at 400 °C": {"log10_per_second": {"HSE06": 7.5, "HISS": 6.6, "LC-ωPBE": 6.1, "r²SCAN": 8.5, "r²SCAN+rVV10": 8.3, "RPBE": 9.7}, "spread_in_decades": 3.6, "rate_over_that_with_D_for_every_moving_H": 1.9}}, "electrons_in_HSE06": {"gap of Al₀.₂₅Ga₀.₇₅N, eV": 3.72, "start": {"iao_charges": {"H293": 0.01, "H294": -0.01, "N177": -0.83}, "hirshfeld_spins": {"N177": 0.62, "N241": 0.16}, "localised orbitals over the valence edge of Al₀.₂₅Ga₀.₇₅N": [{"eV": 2.79, "spin": "down", "filling": 0.0, "largest_shares": {"N177": 0.56, "N241": 0.14}}]}, "top": {"iao_charges": {"H293": 0.07, "H294": 0.03, "N177": -0.86}, "hirshfeld_spins": {"N177": 0.49, "H294": 0.19}, "localised orbitals over the valence edge of Al₀.₂₅Ga₀.₇₅N": [{"eV": 0.52, "spin": "down", "filling": 1.0, "largest_shares": {"N177": 0.25, "N235": 0.11, "N261": 0.09, "N241": 0.06}}, {"eV": 2.41, "spin": "down", "filling": 0.0, "largest_shares": {"N177": 0.42, "H294": 0.21, "H293": 0.09}}]}, "end": {"iao_charges": {"H293": 0.31, "H294": -0.02, "N177": -1.0}, "hirshfeld_spins": {"H294": 0.67}, "localised orbitals over the valence edge of Al₀.₂₅Ga₀.₇₅N": [{"eV": 0.46, "spin": "up", "filling": 1.0, "largest_shares": {"H294": 0.18, "N177": 0.11, "N236": 0.07, "N169": 0.07}}, {"eV": 4.64, "spin": "down", "filling": 0.0, "largest_shares": {"H294": 0.38}}]}}, "ends_in_HSE06": {"start": [{"atom": "H293", "bonds_angstrom": {"H294": 0.741}}, {"atom": "H294", "bonds_angstrom": {"H293": 0.741}}, {"atom": "N177", "bonds_angstrom": {"Si191": 1.679, "Si223": 1.736}, "bond_angles_degrees": [155.6]}], "end": [{"atom": "H293", "bonds_angstrom": {"N177": 1.022}}, {"atom": "H294", "bonds_angstrom": {}}, {"atom": "N177", "bonds_angstrom": {"H293": 1.022, "Si191": 1.689, "Si223": 1.799}, "bond_angles_degrees": [103.9, 111.9, 142.2]}]}, "near_atoms_in_HSE06_angstrom": {"start": {"H294": [-0.67, 1.4, -0.3], "H293": [-0.36, 0.75, -0.14], "H180": [1.2, -0.83, 1.65], "N177": [-2.15, -0.77, 0.81], "N278": [-0.23, -1.57, -1.67], "N169": [1.73, 1.38, -1.26], "H170": [1.53, 2.14, -0.64], "N257": [0.79, 1.47, 2.37], "H158": [-1.0, 0.48, -2.87], "Si191": [-3.1, 0.36, 0.01], "N270": [-0.69, -2.86, 1.21], "Si223": [-1.65, -1.74, 2.16], "H166": [-0.76, 3.14, 0.9], "Si201": [-1.86, -1.55, -2.31], "N236": [-2.9, 1.87, -0.87], "Si165": [0.37, 3.04, 1.83], "N235": [-1.21, -0.45, 3.29], "N157": [-1.97, 0.19, -3.06], "N241": [-2.84, -2.39, -0.97], "Si217": [-1.81, -3.55, -0.03], "N281": [-4.23, -0.22, -1.14], "N283": [-4.1, 1.06, 1.25], "N250": [-3.85, -0.63, 3.24]}, "top, those over 0.1 Å from the start": {"H294": [0.0, 0.0, 0.0], "H293": [-0.7, -0.2, 0.4], "N177": [-2.01, -0.55, 0.9], "N235": [-1.15, -0.48, 3.42], "N241": [-2.88, -2.45, -1.05], "N250": [-3.76, -0.65, 3.16]}, "end, those over 0.1 Å from the start": {"H294": [-0.5, 1.16, -0.58], "H293": [-1.16, -0.91, 0.11], "N177": [-1.89, -0.61, 0.76], "Si201": [-1.94, -1.61, -2.37], "N235": [-1.16, -0.48, 3.4], "N241": [-2.9, -2.49, -1.06], "N250": [-3.74, -0.67, 3.15]}}, "other_routes_in_r²SCAN": ["Its top lies 0.01 eV over the given one's.", "Its top lies 0.01 eV over the given one's."], "run_times": ["r²SCAN relaxation in our DFT code (292 atoms): 58 s on 16 vCPUs (AMD EPYC).", "r²SCAN single point with a search for lower states in our DFT code, 5 runs (291 to 293 atoms): 137 to 313 s each on 16 vCPUs (AMD EPYC, Intel Xeon).", "sketches of the reaction's routes from a model of springs: 3 s on 2 vCPUs (AMD EPYC).", "searches for saddles and their ends with a learned potential, and not DFT (293 atoms): 20 s on one shared H100.", "r²SCAN single point in our DFT code, 3 runs (293 atoms): 96 to 136 s each on 16 vCPUs (Intel Xeon).", "r²SCAN relaxation of a reaction's end in our DFT code, 7 runs (291 to 293 atoms): 138 to 425 s each on 16 vCPUs (AMD EPYC, Intel Xeon).", "search of the reaction's routes with the learned potential PET-MAD (293 atoms): 1,606 s on 16 vCPUs (AMD EPYC).", "r²SCAN elastic band in our DFT code, 3 runs (293 atoms): 1,173 to 4,264 s each on 32 vCPUs (AMD EPYC, Intel Xeon).", "HSE06 relaxation in our DFT code (292 atoms): 342 s on 16 vCPUs (AMD EPYC).", "HSE06 single point with a search for lower states in our DFT code (292 atoms): 37 s on one H200.", "HSE06 relaxation of a reaction's end in our DFT code (293 atoms): 25 s on one H200.", "HSE06 relaxation of a reaction's end in our DFT code, 2 runs (291 to 293 atoms): 472 to 824 s each on 32 vCPUs (AMD EPYC 9755, Intel Xeon).", "HSE06 elastic band in our DFT code (293 atoms): 329 s on one H100.", "HSE06 single point with a search for lower states in our DFT code, 2 runs (291 to 293 atoms): 39 to 44 s each on one H100.", "HSE06 single point with a search for lower states in our DFT code, 2 runs (293 atoms): 821 to 1,725 s each on 32 vCPUs (AMD EPYC, Intel Xeon).", "HISS single point with a search for lower states in our DFT code, 3 runs (293 atoms): 1,345 to 1,974 s each on 32 vCPUs (Intel Xeon).", "HISS single point with a search for lower states in our DFT code (292 atoms): 59 s on one H200.", "HISS single point with a search for lower states in our DFT code (291 atoms): 61 s on one H100.", "RPBE single point with a search for lower states in our DFT code, 5 runs (291 to 293 atoms): 109 to 285 s each on 16 vCPUs (AMD EPYC, Intel Xeon).", "r²SCAN+rVV10 single point with a search for lower states in our DFT code, 5 runs (291 to 293 atoms): 194 to 289 s each on 16 vCPUs (AMD EPYC, Intel Xeon).", "LC-ωPBE single point with a search for lower states in our DFT code, 3 runs (293 atoms): 3,840 to 4,758 s each on 32 vCPUs (AMD EPYC 9755).", "LC-ωPBE single point with a search for lower states in our DFT code (292 atoms): 80 s on one H200.", "LC-ωPBE single point with a search for lower states in our DFT code (291 atoms): 98 s on one H100.", "r²SCAN displacements of hydrogen in our DFT code, 3 runs (293 atoms): 497 to 824 s each on 16 vCPUs (AMD EPYC, Intel Xeon)."]}